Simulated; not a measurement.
{"formula": "MgCo2", "space_group": "P6_3/mmc", "property": "magnetic ground state among collinear orders", "method": {"name": "r²SCAN", "program": "dft", "known_error": "On metals of V to Ni other than oxides and halides in our tests, it told rightly whether a magnet has a net moment or is an antiferromagnet in 82 of 96, made strong magnets' net moments 14% too large on average, and gave moments to 13 of 22 that have no magnetic order. Its competing phases and elements may have used any of our builds. Put on one zero, their energies agreed within 0.13 meV per atom in nine of ten, but about one magnetic run in fifty ended in another state."}, "notes": ["The moments are spins alone, and a site's is that within a sphere whose radius is about 0.4 of its atom's shortest bond.", "A label such as Mg1 counts that element's sites, in the structure's order.", "Moments that are too large can reverse the polarisation's sign, as they do in iron.", "A crystal with this formula and space group has been made, but this one began from another, predicted structure, and needn't have the same arrangement of atoms.", "r²SCAN puts the magnetic metals Cr, Fe and Co too low in energy beside many of their compounds, so one that has been made can seem unstable, most of all where that element is among its competing phases.", "In our tests r²SCAN made most magnetic metals' net moments too large, a few by over half. A weak moment can be several times too large, and even a large one may not be real."], "caution": "Some of these results are doubtful; see the notes after them.", "structure": {"cell": {"a": 4.821, "c": 15.735}, "sites": [["Mg", "4e", 0, 0, 0.0936], ["Mg", "4f", "1/3", "2/3", 0.1561], ["Co", "4f", "1/3", "2/3", 0.6281], ["Co", "6g", 0.5, 0, 0], ["Co", "6h", 0.8376, 0.6752, 0.25]], "relaxed_in": "r²SCAN", "starting_structure": "a calculated one from the Alexandria database"}, "values": {"magnetic_order": "ferromagnetic", "kind_of_order_is_decided_in_this_method": true, "net_moment_μB_per_formula_unit": 3.21, "magnetisation_T": 0.94, "site_moments_μB": {"Mg1": -0.1, "Mg2": -0.11, "Co1": 1.85, "Co2": 1.85, "Co3": 1.81}, "spin_polarisation_at_fermi_level_percent": -48, "list_of_orders": [{"order": "parallel spins", "energy_meV_per_magnetic_atom": 0}, {"order": "spins opposed in none of the Co3–Co3 pairs at 2.35 Å, none of the Co1–Co3 pairs at 2.39 Å, none of the Co2–Co2 pairs at 2.41 Å and all of the Co1–Co2 pairs at 2.45 Å", "energy_meV_per_magnetic_atom": 105}, {"order": "spins opposed in 2/3 of the Co3–Co3 pairs at 2.35 Å, 1/3 of the Co1–Co3 pairs at 2.39 Å, none of the Co2–Co2 pairs at 2.41 Å and none of the Co1–Co2 pairs at 2.45 Å", "energy_meV_per_magnetic_atom": 114}]}, "ground_state": {"method": "r²SCAN", "program": "dft", "energy_above_hull_meV_per_atom": 18}, "notes_on_the_results": {"notes": ["By their coarse meshes of k-points, the list's energies can be several meV off.", "The polarisation is averaged over about 0.1 eV, and is negative since it favours the minority spin.", "This is the lowest state found from 13 collinear starts. The list's distances and energies, per Co, are from rougher runs with fewer k-points, on the structure relaxed from parallel spins. With the two compared states relaxed and with the full k-points, the best other state lies 97 meV per Co higher. The list leaves out further states, from +115 up."]}}